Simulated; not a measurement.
{"material": "Cr(110) on SiO₂(101) (α-cristobalite structure)", "family": "metal films on oxides and halides", "design": {"metal": "Cr(110)", "substrate": "cristobalite-SiO2(101)"}, "interface": "Cr(110) on SiO₂(101) (α-cristobalite structure)", "metal_structure": "bcc", "model": "A clean film on a clean face, at 0 K. It is strained to a common cell with at least six of its atoms to a layer, and never to a smaller one or a multiple of that, even where the two lattices match, so it usually meets the face at many different sites. The work of adhesion is the work to part them, or twice the metal's surface energy if that is less. The contact angle follows from it by the Young–Dupré equation.", "method": "r²SCAN+rVV10 with PAW, in our DFT code. The learned potential PET-MAD searched for the face's reconstruction and the film's placing, and DFT relaxed the lowest that it found, with the ceramic's lower half held and the film's outer layers rigid. There is no dipole correction. The search had left different reconstructions on the slab's top and its underside, and the film was laid on each. The first is the top's, and the second is the underside's, copied to the top. The work is counted from the more stable interface, which is the second, to the lower of the two bare slabs and of the two free films. The structures, the distances and the work before the sides relax are that interface's. The ceramic's surface energy is that of a slab with the lower of those two reconstructions on both sides, by r²SCAN+rVV10 in our DFT code, with its own PAW datasets and a smooth cutoff centred on 540 eV. Each material's crystal, the ceramic's surface energy and the metal's were calculated once beforehand, and aren't among this design's timed runs. The crystals are from our DFT code, and a surface energy whose method isn't given above is from our DFT code.", "check_against_measurements": {"summary": "The work of adhesion was compared with published wetting, mostly read at second hand (Harding 1970, Ogino 1973, Li 1992, Gladkikh 2015, and others). Nearly all is of liquid drops, whose works were divided by 0.78, the median ratio of the liquids' measured tensions to the calculated surface energies. On 46 pairs, changes were 0.73 J/m² off, against 0.84 for predicting none, but changes of substrate alone were no better than predicting none, and Fe, Co and Ni on silica came out about 1 J/m² too low. So the least change is supported only for a change of metal. A single contact angle, fitted to all pairs, does better, at 0.60. Pairs that reacted in the laboratory were left out, though some are allowed here, such as Ti on MgO. The angle was not scored, and the height and the barrier are unchecked. Three pairs that were found later, on Y₂O₃ and BaTiO₃, were missed by 0.4 to 0.6 J/m², and leave those figures nearly as they are. Only 16 of the listed crystals were compared, so the rest are unchecked, as are films of Sb, Bi and compounds.", "properties": {"work of adhesion": {"bar": "missed, with an error in a change of 0.73 J/m² where at most 0.45 was allowed, and 73% of signs right where 80% were needed", "least_change_taken_as_resolved": "0.8 J/m²"}}, "failed": {"a work of adhesion's change between two substrates": "an error in a change of 0.68 J/m², against a bar of 0.45 and 0.60 for predicting no change"}}, "warnings": ["This method makes chromium far too magnetic, with 2.4 to 2.8 μB inside test films and a lattice constant of 2.945 Å in our DFT code, and 2.7 μB and 2.950 Å for the crystal in VASP, against a measured 0.62 μB and 2.884 Å (as quoted by Harris-Lee et al. 2021, arXiv:2103.02532). Held nonmagnetic, in cells of other strains, its surface energy was a quarter higher, and its work to part about 0.1 J/m² higher on three oxides and 1.0 higher on one nitride. So its values needn't be real chromium's.", "The pair was screened for reactions by a potential with no spin, which can miss this metal's."], "caution": "Some of these results are doubtful; see the notes after them.", "work_of_adhesion_J_per_m2": null, "work_to_part_J_per_m2": null, "work_to_part_before_sides_relax_J_per_m2": null, "work_to_part_by_PET_MAD_J_per_m2": null, "given_back_as_sides_relax_J_per_m2": null, "contact_angle_degrees": null, "metal_surface_energy_J_per_m2": 3.13, "ceramic_surface_energy_mean_of_both_faces_J_per_m2": 0.78, "first_layer_above_highest_ceramic_atom_angstrom": null, "first_layer_to_nearest_ceramic_atom": null, "in_the_top_angstrom_of_a_cell_of_the_bare_face": "1 O, for the reconstruction under the film", "area_angstrom2": 122.5, "film_principal_strains": [0.0007, -0.0024], "angle_as_laid_between_film_shortest_in_plane_bond_and_face_shortest_repeat_degrees": 54.8, "k_mesh": [3, 2, 1], "electron_barrier_with_HSE06_edges_eV": null, "ceramic_HSE06_gap_on_its_mesh_eV": 7.63, "barrier_range_over_the_middle_atoms_eV": null, "barrier_definition": "The bulk's HSE06 conduction edge, lined up on the electrostatic potential at the slab's middle atoms, less the slab's r²SCAN+rVV10 Fermi level. The range is the span of those atoms' line-ups. That span is between single sites of a thin, relaxed slab, and isn't the mean's error. In 173 test designs the innermost atoms alone moved the mean by at most about 0.25 eV.", "crystals": ["SiO₂ is indexed in P41212, with a = 4.897 Å, c = 6.746 Å, as DFT relaxed it. It started from the Crystallography Open Database's entry 9009686, which PET-MAD relaxed first."], "structure_relaxed_by_PET_MAD": {"cell_angstrom": [[-8.336, 0.0, 0.0], [0.0, -14.691, 0.0], [0.0, 0.0, 34.768]], "elements": ["O", "O", "O", "O", "O", "O", "Si", "Si", "Si", "O", "O", "O", "Si", "Si", "Si", "O", "O", "O", "O", "O", "O", "Si", "Si", "Si", "O", "O", "O", "Si", "Si", "Si", "O", "O", "O", "O", "O", "O", "O", "O", "O", "O", "O", "O", "Si", "Si", "Si", "O", "O", "O", "Si", "Si", "Si", "O", "O", "O", "O", "O", "O", "Si", "Si", "Si", "O", "O", "O", "Si", "Si", "Si", "O", "O", "O", "O", "O", "O", "O", "O", "O", "O", "O", "O", "Si", "Si", "Si", "O", "O", "O", "Si", "Si", "Si", "O", "O", "O", "O", "O", "O", "Si", "Si", "Si", "O", "O", "O", "Si", "Si", "Si", "O", "O", "O", "O", "O", "O", "O", "O", "O", "O", "O", "O", "Si", "Si", "Si", "O", "O", "O", "Si", "Si", "Si", "O", "O", "O", "O", "O", "O", "Si", "Si", "Si", "O", "O", "O", "Si", "Si", "Si", "O", "O", "O", "O", "O", "O", "Cr", "Cr", "Cr", "Cr", "Cr", "Cr", "Cr", "Cr", "Cr", "Cr", "Cr", "Cr", "Cr", "Cr", "Cr", "Cr", "Cr", "Cr", "Cr", "Cr", "Cr", "Cr", "Cr", "Cr", "Cr", "Cr", "Cr", "Cr", "Cr", "Cr", "Cr", "Cr", "Cr", "Cr", "Cr", "Cr", "Cr", "Cr", "Cr", "Cr", "Cr", "Cr", "Cr", "Cr", "Cr", "Cr", "Cr", "Cr", "Cr", "Cr", "Cr", "Cr", "Cr", "Cr", "Cr", "Cr", "Cr", "Cr", "Cr", "Cr", "Cr", "Cr", "Cr", "Cr", "Cr", "Cr", "Cr", "Cr", "Cr", "Cr", "Cr", "Cr", "Cr", "Cr", "Cr", "Cr", "Cr", "Cr", "Cr", "Cr"], "positions_angstrom": [[-5.527, -6.988, 5.5], [-5.527, -2.092, 5.5], [-5.527, -11.885, 5.5], [-7.74, -8.296, 6.55], [-7.74, -3.398, 6.55], [-7.74, -13.192, 6.55], [-0.417, -8.835, 7.697], [-0.417, -3.938, 7.697], [-0.417, -13.732, 7.697], [-0.844, -5.47, 7.425], [-0.844, -0.573, 7.425], [-0.844, -10.367, 7.425], [-4.929, -6.033, 6.72], [-4.929, -1.136, 6.72], [-4.929, -10.93, 6.72], [-5.401, -9.414, 6.678], [-5.401, -4.517, 6.678], [-5.401, -14.311, 6.678], [-5.673, -6.986, 7.857], [-5.673, -2.089, 7.857], [-5.673, -11.882, 7.857], [-6.161, -8.008, 6.639], [-6.161, -3.112, 6.639], [-6.161, -12.905, 6.639], [-1.748, -7.931, 7.692], [-1.748, -3.034, 7.692], [-1.748, -12.828, 7.692], [-2.122, -6.371, 7.845], [-2.122, -1.474, 7.845], [-2.122, -11.268, 7.845], [-3.333, -6.038, 6.838], [-3.333, -1.141, 6.838], [-3.333, -10.935, 6.838], [-7.99, -8.707, 9.103], [-7.99, -3.81, 9.103], [-7.99, -13.604, 9.103], [-2.543, -6.062, 9.364], [-2.543, -1.165, 9.364], [-2.543, -10.959, 9.364], [-5.753, -8.778, 10.438], [-5.753, -3.881, 10.438], [-5.753, -13.674, 10.438], [-7.338, -9.053, 10.53], [-7.338, -4.156, 10.53], [-7.338, -13.95, 10.53], [-7.6, -5.707, 10.88], [-7.6, -0.81, 10.88], [-7.6, -10.604, 10.88], [-2.906, -5.927, 10.928], [-2.906, -1.03, 10.928], [-2.906, -10.824, 10.928], [-3.278, -9.28, 11.217], [-3.278, -4.384, 11.217], [-3.278, -14.177, 11.217], [-4.184, -6.834, 11.312], [-4.184, -1.937, 11.312], [-4.184, -11.731, 11.312], [-4.594, -8.385, 11.488], [-4.594, -3.488, 11.488], [-4.594, -13.282, 11.488], [-8.035, -8.143, 11.67], [-8.035, -3.246, 11.67], [-8.035, -13.04, 11.67], [-0.061, -6.602, 11.965], [-0.061, -1.706, 11.965], [-0.061, -11.499, 11.965], [-1.648, -6.356, 11.833], [-1.648, -1.459, 11.833], [-1.648, -11.253, 11.833], [-5.121, -8.618, 13.007], [-5.109, -3.75, 13.01], [-5.148, -13.529, 12.996], [-7.957, -6.202, 13.473], [-7.953, -1.34, 13.476], [-7.967, -11.106, 13.476], [-3.105, -8.751, 14.728], [-3.099, -3.834, 14.735], [-3.089, -13.64, 14.627], [-4.682, -8.992, 14.499], [-4.673, -4.1, 14.511], [-4.673, -13.893, 14.48], [-4.988, -5.649, 14.857], [-4.99, -0.751, 14.814], [-5.019, -10.546, 14.789], [-0.16, -5.896, 14.955], [-0.156, -1.009, 14.95], [-0.173, -10.805, 14.956], [-0.567, -9.252, 15.147], [-0.561, -4.344, 15.149], [-0.547, -14.137, 15.069], [-1.466, -6.785, 15.307], [-1.457, -1.884, 15.353], [-1.476, -11.692, 15.327], [-1.816, -8.332, 15.579], [-1.812, -3.436, 15.6], [-1.816, -13.255, 15.515], [-5.509, -8.113, 15.581], [-5.511, -3.208, 15.574], [-5.465, -13.001, 15.581], [-5.747, -6.562, 15.944], [-5.739, -1.652, 15.917], [-5.748, -11.449, 15.902], [-7.322, -6.248, 16.011], [-7.311, -1.338, 16.001], [-7.327, -11.168, 15.998], [-2.091, -8.475, 17.176], [-2.097, -3.622, 17.194], [-2.119, -13.508, 17.09], [-5.152, -6.267, 17.425], [-5.122, -1.326, 17.379], [-5.153, -11.076, 17.364], [-1.423, -8.596, 19.741], [-1.472, -3.609, 19.767], [-1.465, -13.362, 19.636], [-2.601, -8.831, 18.644], [-2.637, -3.92, 18.667], [-2.634, -13.745, 18.577], [-3.052, -5.466, 18.835], [-3.027, -0.592, 18.833], [-2.996, -10.388, 18.748], [-6.96, -5.694, 20.046], [-6.964, -0.731, 19.951], [-6.875, -10.577, 19.767], [-7.332, -9.35, 18.767], [-7.507, -4.668, 18.868], [-7.564, -14.566, 18.681], [-7.707, -7.101, 20.269], [-7.686, -2.151, 20.156], [-7.624, -11.948, 19.443], [-8.184, -8.594, 19.953], [-8.227, -3.642, 19.947], [-8.212, -13.411, 19.657], [-3.871, -7.922, 19.065], [-3.93, -3.017, 19.025], [-3.923, -12.832, 18.901], [-4.358, -6.405, 18.801], [-4.363, -1.484, 18.77], [-4.323, -11.289, 18.709], [-5.383, -5.939, 19.996], [-5.384, -0.963, 19.942], [-5.307, -10.824, 19.936], [-7.615, -9.775, 21.049], [-7.598, -4.621, 21.178], [-7.54, -14.204, 20.992], [-7.71, -7.475, 23.413], [-11.953, -7.582, 23.397], [-7.936, -10.342, 23.132], [-11.979, -10.514, 23.396], [-7.856, -13.665, 23.131], [-11.981, -13.419, 23.434], [-7.737, -16.474, 23.408], [-11.969, -16.362, 23.427], [-7.772, -19.319, 23.201], [-11.867, -19.314, 23.434], [-9.744, -6.067, 23.427], [-5.506, -6.116, 23.388], [-9.742, -9.055, 23.387], [-5.432, -9.007, 23.368], [-9.602, -11.949, 23.374], [-5.437, -11.974, 23.369], [-9.652, -14.894, 23.389], [-5.439, -14.972, 23.361], [-9.762, -17.874, 23.408], [-5.548, -17.848, 23.42], [-9.77, -7.557, 25.242], [-5.612, -7.572, 25.253], [-9.758, -10.509, 25.238], [-5.646, -10.511, 25.21], [-9.737, -13.436, 25.228], [-5.649, -13.442, 25.227], [-9.765, -16.39, 25.241], [-5.621, -16.401, 25.247], [-9.74, -19.327, 25.233], [-5.64, -19.317, 25.222], [-7.668, -6.098, 25.223], [-11.862, -6.094, 25.256], [-7.688, -9.024, 25.197], [-11.853, -9.037, 25.262], [-7.673, -11.973, 25.198], [-11.842, -11.974, 25.247], [-7.668, -14.92, 25.209], [-11.852, -14.907, 25.254], [-7.698, -17.861, 25.236], [-11.852, -17.858, 25.256], [-7.689, -7.569, 27.186], [-11.857, -7.569, 27.186], [-7.689, -10.507, 27.186], [-11.857, -10.507, 27.186], [-7.689, -13.445, 27.186], [-11.857, -13.445, 27.186], [-7.689, -16.384, 27.186], [-11.857, -16.384, 27.186], [-7.689, -19.322, 27.186], [-11.857, -19.322, 27.186], [-9.773, -6.1, 27.186], [-5.605, -6.1, 27.186], [-9.773, -9.038, 27.186], [-5.605, -9.038, 27.186], [-9.773, -11.976, 27.186], [-5.605, -11.976, 27.186], [-9.773, -14.914, 27.186], [-5.605, -14.914, 27.186], [-9.773, -17.853, 27.186], [-5.605, -17.853, 27.186], [-9.773, -7.569, 29.268], [-5.605, -7.569, 29.268], [-9.773, -10.507, 29.268], [-5.605, -10.507, 29.268], [-9.773, -13.445, 29.268], [-5.605, -13.445, 29.268], [-9.773, -16.384, 29.268], [-5.605, -16.384, 29.268], [-9.773, -19.322, 29.268], [-5.605, -19.322, 29.268], [-7.689, -6.1, 29.268], [-11.857, -6.1, 29.268], [-7.689, -9.038, 29.268], [-11.857, -9.038, 29.268], [-7.689, -11.976, 29.268], [-11.857, -11.976, 29.268], [-7.689, -14.914, 29.268], [-11.857, -14.914, 29.268], [-7.689, -17.853, 29.268], [-11.857, -17.853, 29.268]]}, "structure_relaxed_by_DFT": {"cell_angstrom": [[-8.336, 0.0, 0.0], [0.0, -14.691, 0.0], [0.0, 0.0, 34.768]], "elements": ["O", "O", "O", "O", "O", "O", "Si", "Si", "Si", "O", "O", "O", "Si", "Si", "Si", "O", "O", "O", "O", "O", "O", "Si", "Si", "Si", "O", "O", "O", "Si", "Si", "Si", "O", "O", "O", "O", "O", "O", "O", "O", "O", "O", "O", "O", "Si", "Si", "Si", "O", "O", "O", "Si", "Si", "Si", "O", "O", "O", "O", "O", "O", "Si", "Si", "Si", "O", "O", "O", "Si", "Si", "Si", "O", "O", "O", "O", "O", "O", "O", "O", "O", "O", "O", "O", "Si", "Si", "Si", "O", "O", "O", "Si", "Si", "Si", "O", "O", "O", "O", "O", "O", "Si", "Si", "Si", "O", "O", "O", "Si", "Si", "Si", "O", "O", "O", "O", "O", "O", "O", "O", "O", "O", "O", "O", "Si", "Si", "Si", "O", "O", "O", "Si", "Si", "Si", "O", "O", "O", "O", "O", "O", "Si", "Si", "Si", "O", "O", "O", "Si", "Si", "Si", "O", "O", "O", "O", "O", "O", "Cr", "Cr", "Cr", "Cr", "Cr", "Cr", "Cr", "Cr", "Cr", "Cr", "Cr", "Cr", "Cr", "Cr", "Cr", "Cr", "Cr", "Cr", "Cr", "Cr", "Cr", "Cr", "Cr", "Cr", "Cr", "Cr", "Cr", "Cr", "Cr", "Cr", "Cr", "Cr", "Cr", "Cr", "Cr", "Cr", "Cr", "Cr", "Cr", "Cr", "Cr", "Cr", "Cr", "Cr", "Cr", "Cr", "Cr", "Cr", "Cr", "Cr", "Cr", "Cr", "Cr", "Cr", "Cr", "Cr", "Cr", "Cr", "Cr", "Cr", "Cr", "Cr", "Cr", "Cr", "Cr", "Cr", "Cr", "Cr", "Cr", "Cr", "Cr", "Cr", "Cr", "Cr", "Cr", "Cr", "Cr", "Cr", "Cr", "Cr"], "positions_angstrom": [[-5.527, -6.988, 5.5], [-5.527, -2.092, 5.5], [-5.527, -11.885, 5.5], [-7.74, -8.296, 6.55], [-7.74, -3.398, 6.55], [-7.74, -13.192, 6.55], [-0.417, -8.835, 7.697], [-0.417, -3.938, 7.697], [-0.417, -13.732, 7.697], [-0.844, -5.47, 7.425], [-0.844, -0.573, 7.425], [-0.844, -10.367, 7.425], [-4.929, -6.033, 6.72], [-4.929, -1.136, 6.72], [-4.929, -10.93, 6.72], [-5.401, -9.414, 6.678], [-5.401, -4.517, 6.678], [-5.401, -14.311, 6.678], [-5.673, -6.986, 7.857], [-5.673, -2.089, 7.857], [-5.673, -11.882, 7.857], [-6.161, -8.008, 6.639], [-6.161, -3.112, 6.639], [-6.161, -12.905, 6.639], [-1.748, -7.931, 7.692], [-1.748, -3.034, 7.692], [-1.748, -12.828, 7.692], [-2.122, -6.371, 7.845], [-2.122, -1.474, 7.845], [-2.122, -11.268, 7.845], [-3.333, -6.038, 6.838], [-3.333, -1.141, 6.838], [-3.333, -10.935, 6.838], [-7.99, -8.707, 9.103], [-7.99, -3.81, 9.103], [-7.99, -13.604, 9.103], [-2.543, -6.062, 9.364], [-2.543, -1.165, 9.364], [-2.543, -10.959, 9.364], [-5.753, -8.778, 10.438], [-5.753, -3.881, 10.438], [-5.753, -13.674, 10.438], [-7.338, -9.053, 10.53], [-7.338, -4.156, 10.53], [-7.338, -13.95, 10.53], [-7.6, -5.707, 10.88], [-7.6, -0.81, 10.88], [-7.6, -10.604, 10.88], [-2.906, -5.927, 10.928], [-2.906, -1.03, 10.928], [-2.906, -10.824, 10.928], [-3.278, -9.28, 11.217], [-3.278, -4.384, 11.217], [-3.278, -14.177, 11.217], [-4.184, -6.834, 11.312], [-4.184, -1.937, 11.312], [-4.184, -11.731, 11.312], [-4.594, -8.385, 11.488], [-4.594, -3.488, 11.488], [-4.594, -13.282, 11.488], [-8.035, -8.143, 11.67], [-8.035, -3.246, 11.67], [-8.035, -13.04, 11.67], [-0.061, -6.602, 11.965], [-0.061, -1.706, 11.965], [-0.061, -11.499, 11.965], [-1.648, -6.356, 11.833], [-1.648, -1.459, 11.833], [-1.648, -11.253, 11.833], [-5.149, -8.639, 12.984], [-5.14, -3.758, 12.987], [-5.166, -13.544, 12.977], [-7.95, -6.206, 13.463], [-7.947, -1.334, 13.465], [-7.953, -11.108, 13.463], [-3.103, -8.773, 14.631], [-3.099, -3.857, 14.642], [-3.092, -13.662, 14.564], [-4.687, -9.029, 14.474], [-4.68, -4.133, 14.483], [-4.678, -13.93, 14.459], [-5.001, -5.688, 14.784], [-4.998, -0.794, 14.753], [-5.021, -10.586, 14.742], [-0.163, -5.918, 14.954], [-0.155, -1.026, 14.953], [-0.168, -10.822, 14.952], [-0.574, -9.27, 15.118], [-0.574, -4.367, 15.127], [-0.561, -14.16, 15.074], [-1.471, -6.813, 15.27], [-1.461, -1.912, 15.307], [-1.476, -11.715, 15.278], [-1.84, -8.361, 15.539], [-1.838, -3.462, 15.562], [-1.84, -13.272, 15.496], [-5.508, -8.147, 15.547], [-5.51, -3.245, 15.546], [-5.481, -13.043, 15.545], [-5.735, -6.59, 15.91], [-5.723, -1.684, 15.895], [-5.735, -11.486, 15.881], [-7.313, -6.277, 15.985], [-7.298, -1.368, 15.981], [-7.315, -11.19, 15.976], [-2.182, -8.521, 17.103], [-2.187, -3.644, 17.124], [-2.208, -13.495, 17.045], [-5.092, -6.275, 17.347], [-5.055, -1.355, 17.316], [-5.09, -11.131, 17.308], [-1.435, -8.557, 19.635], [-1.456, -3.596, 19.661], [-1.436, -13.346, 19.549], [-2.634, -8.858, 18.609], [-2.652, -3.945, 18.636], [-2.644, -13.758, 18.569], [-3.016, -5.508, 18.779], [-2.982, -0.627, 18.77], [-2.985, -10.427, 18.718], [-6.946, -5.626, 19.903], [-6.938, -0.674, 19.849], [-6.903, -10.523, 19.654], [-7.353, -9.311, 18.629], [-7.475, -4.592, 18.717], [-7.505, -14.482, 18.562], [-7.728, -7.017, 19.961], [-7.694, -2.084, 19.87], [-7.64, -11.886, 19.265], [-8.193, -8.532, 19.827], [-8.207, -3.587, 19.814], [-8.18, -13.354, 19.553], [-3.918, -7.958, 19.009], [-3.945, -3.046, 19.008], [-3.942, -12.867, 18.934], [-4.342, -6.421, 18.761], [-4.334, -1.502, 18.744], [-4.32, -11.32, 18.707], [-5.371, -5.889, 19.898], [-5.358, -0.918, 19.858], [-5.338, -10.783, 19.85], [-7.638, -9.706, 20.92], [-7.572, -4.556, 21.034], [-7.519, -14.151, 20.879], [-7.695, -7.522, 23.294], [-11.864, -7.546, 23.231], [-7.704, -10.426, 23.012], [-11.856, -10.498, 23.225], [-7.681, -13.495, 22.995], [-11.857, -13.426, 23.224], [-7.691, -16.392, 23.29], [-11.85, -16.382, 23.232], [-7.706, -19.303, 23.104], [-11.86, -19.306, 23.248], [-9.786, -6.086, 23.256], [-5.603, -6.09, 23.278], [-9.8, -8.99, 23.25], [-5.589, -8.999, 23.254], [-9.751, -11.963, 23.2], [-5.628, -11.963, 23.218], [-9.791, -14.922, 23.242], [-5.583, -14.934, 23.257], [-9.781, -17.834, 23.267], [-5.601, -17.833, 23.264], [-9.782, -7.555, 25.331], [-5.603, -7.556, 25.334], [-9.758, -10.496, 25.297], [-5.63, -10.497, 25.299], [-9.752, -13.429, 25.294], [-5.626, -13.43, 25.299], [-9.782, -16.37, 25.332], [-5.604, -16.371, 25.332], [-9.76, -19.309, 25.323], [-5.624, -19.308, 25.324], [-7.694, -6.08, 25.325], [-11.857, -6.084, 25.334], [-7.695, -9.031, 25.307], [-11.862, -9.03, 25.326], [-7.694, -11.963, 25.274], [-11.857, -11.963, 25.313], [-7.692, -14.894, 25.306], [-11.856, -14.896, 25.325], [-7.695, -17.845, 25.325], [-11.862, -17.842, 25.333], [-7.692, -7.556, 27.41], [-11.86, -7.556, 27.41], [-7.692, -10.494, 27.41], [-11.86, -10.494, 27.41], [-7.692, -13.433, 27.41], [-11.86, -13.433, 27.41], [-7.692, -16.371, 27.41], [-11.86, -16.371, 27.41], [-7.692, -19.309, 27.41], [-11.86, -19.309, 27.41], [-9.776, -6.087, 27.41], [-5.608, -6.087, 27.41], [-9.776, -9.025, 27.41], [-5.608, -9.025, 27.41], [-9.776, -11.964, 27.41], [-5.608, -11.964, 27.41], [-9.776, -14.902, 27.41], [-5.608, -14.902, 27.41], [-9.776, -17.84, 27.41], [-5.608, -17.84, 27.41], [-9.776, -7.556, 29.492], [-5.608, -7.556, 29.492], [-9.776, -10.494, 29.492], [-5.608, -10.494, 29.492], [-9.776, -13.433, 29.492], [-5.608, -13.433, 29.492], [-9.776, -16.371, 29.492], [-5.608, -16.371, 29.492], [-9.776, -19.309, 29.492], [-5.608, -19.309, 29.492], [-7.692, -6.087, 29.492], [-11.86, -6.087, 29.492], [-7.692, -9.025, 29.492], [-11.86, -9.025, 29.492], [-7.692, -11.964, 29.492], [-11.86, -11.964, 29.492], [-7.692, -14.902, 29.492], [-11.86, -14.902, 29.492], [-7.692, -17.84, 29.492], [-11.86, -17.84, 29.492]]}, "notes_on_the_results": {"warnings": ["The face's reconstructions come from short searches, so the film or the bare face may prefer yet another."], "why_null": "Values of work_of_adhesion_J_per_m2, work_to_part_J_per_m2, work_to_part_before_sides_relax_J_per_m2, work_to_part_by_PET_MAD_J_per_m2, given_back_as_sides_relax_J_per_m2, contact_angle_degrees, first_layer_above_highest_ceramic_atom_angstrom, first_layer_to_nearest_ceramic_atom, electron_barrier_with_HSE06_edges_eV and barrier_range_over_the_middle_atoms_eV that aren't known to be sound are left out."}, "run_times": ["search of a film's placings with PET-MAD (224 atoms): 355 s on 16 vCPUs (AMD EPYC).", "r²SCAN+rVV10 relaxation of a slab in our DFT code (224 atoms): 1,638 s on 60 vCPUs (AMD EPYC).", "r²SCAN+rVV10 relaxation of a slab in our DFT code, 5 runs (80 to 144 atoms): 67 to 827 s each on 16 vCPUs (AMD EPYC, Intel Xeon).", "r²SCAN+rVV10 single point of a bare slab in our DFT code, 2 runs (144 atoms): 58 to 79 s each on 16 vCPUs (Intel Xeon).", "r²SCAN+rVV10 single point of a bare film, with spin, in our DFT code (80 atoms): 191 s on 16 vCPUs (AMD EPYC).", "r²SCAN+rVV10 single point of a joined cell, with spin, in our DFT code, 2 runs (224 atoms): 226 to 273 s each on 32 vCPUs (AMD EPYC, Intel Xeon).", "r²SCAN+rVV10 single point of a crystal in our DFT code (12 atoms): 40 s on 16 vCPUs (Intel Xeon).", "HSE06 single point of a crystal in our DFT code (12 atoms): 16 s on 16 vCPUs (Intel Xeon).", "search of a film's placings with PET-MAD (224 atoms): 185 s on 16 vCPUs (Intel Xeon).", "r²SCAN+rVV10 relaxation of a joined cell, with spin, in our DFT code (224 atoms): 3,734 s on 32 vCPUs (Intel Xeon).", "r²SCAN+rVV10 relaxation of a bare slab in our DFT code, 2 runs (144 atoms): 238 to 326 s each on 16 vCPUs (Intel Xeon).", "r²SCAN+rVV10 relaxation of a bare film, with spin, in our DFT code, 3 runs (80 atoms): 360 to 1,005 s each on 32 vCPUs (AMD EPYC, Intel Xeon).", "r²SCAN+rVV10 single point of a bare film, with spin, in our DFT code (80 atoms): 139 s on 32 vCPUs (AMD EPYC)."]}